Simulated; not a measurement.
{"step": "HN(CH3)2* → N(CH3)2* + H*", "face": "tetragonal MoSi₂(112)", "about": "Part of a network of reactions for the thermal atomic layer deposition of MoSi2 on itself. The slab was cut from the crystal at rev-vdW-DF2's lattice (a = 3.215, c = 7.867 Å), and is 8.3 Å thick, with its lowest 57% of atoms held and Si outermost. In rev-vdW-DF2 it had the lowest surface energy of 19 endings of 9 low-index faces that aren't polar, each in its smallest cell, at chemical potentials midway between those of the film's equilibria with its two neighbouring solids. In rev-vdW-DF2's tests of this slab with Cl, CO and an adatom, a finer k-mesh than the energies' moved an energy of adsorption by up to 0.02 eV (1.8%), a wider cell (where the site was the same) by 0.03 eV (2.3%), and more held layers by 0.09 eV (7.4%), where the percentages are of those energies' mean size. Its outer atoms shift off their symmetric places, in patterns that lie within 0.02 eV a cell of one another. The film is taken to be this form of the crystal, though it may grow in another, or be amorphous.", "method": "Plane-wave PAW DFT in our DFT code. rev-vdW-DF2 made the structures and vibrations, from starts that learned potentials proposed, and r²SCAN+rVV10, optB88-vdW and RPBE are single points on those structures. optB88-vdW is close kin to rev-vdW-DF2, so their agreement shows little, and RPBE has no dispersion, so it binds large fragments too weakly. A star marks what is adsorbed. Each fragment is alone in its cell on a clean face, where a film that grows is crowded and rough. Energies are electronic, with no zero-point energy unless they say so. The slab is Mo24Si60, with its lowest 48 atoms held, in a cell of 1.24 nm² by 25 Å, with a dipole correction. Its k-mesh is 2×2 shifted for structures and 3×3 for energies, which are extrapolated from a Gaussian smearing of 0.2 eV. Each energy had a search for lower electronic states. rev-vdW-DF2's also tested for a magnet, and the other methods have spin only where it found one. Wavenumbers are with the slab held still, so by the reduced mass the stretch of a bond to one of its atoms is too low, by up to about half where that atom is much the lighter. Reactants and products are each at their lowest found, and apart, from runs that aren't among those timed here. Free molecules and solids were relaxed in rev-vdW-DF2 too, in cells and meshes of their own, and each method has one cutoff for them and the slab. Atoms count as bonded within 1.22 times the sum of their covalent radii plus 0.1 Å, and hollows of different stacking aren't told apart.", "search": "The learned potential PET-MAD began 18 scans and 40 guesses with the bonds half made, and refined the lowest, which it also tried at 24 other places. Another learned potential climbed from 32 copies of the lowest tops. DFT tried 3 of the lowest paths, and a lower one may exist. Moves between sites and conformers are taken to be faster than the step. One calculator jumped between all these structures, which is the likely cause of any warning on its trajectory's energy.", "known_errors": ["Against 15 barriers of small molecules on Ru, Rh, Ir and NiAl, derived from measurements (three are those of functionals that match molecular beams, one of them RPBE), the mean absolute error was 0.41 eV (46% of the mean size) in rev-vdW-DF2, 0.50 (55%) in r²SCAN+rVV10, 0.35 (39%) in optB88-vdW and 0.16 (18%) in RPBE. On average rev-vdW-DF2 put the 7 from the gas 0.56 eV (77%) too low, the 5 splittings on the surface 0.29 eV (31%) too low and the 3 recombinations 0.28 eV (22%) too high. In rev-vdW-DF2, 29 differences between them of over 0.2 eV (0.87 on average) were 58% off, and 86% had the right sign. So rev-vdW-DF2 missed our pass mark (0.2 eV and 25%, with differences under 50% off and 85% right in sign). RPBE met it. Trends between faces are barely tested. No measured case had a halogen, a precursor or a large ligand, or was on Mo or a silicide.", "A random 162 steps were searched again on PET-MAD alone, about three times as hard and from another seed. In rev-vdW-DF2 its top was over 0.1 eV lower (about 14% of a typical barrier) in 24, and that much higher in 11. Only 10 of the lower ones were converged saddles that lead to the products, and those were at most 0.5 eV lower.", "As a test of the program alone, VASP made r²SCAN+rVV10 single points on the same structures for 1099 steps of smaller fragments without spin. Its barriers differed from our DFT code's by a mean 0.004 eV (0.6% of their mean size), and by at most 0.03."], "outcome": "The top is a saddle that was converged on DFT's forces, with a negative curvature along its mode. DFT relaxations from its two sides gave the structures before and after it. Those could stop at 0.05 eV/Å, so either may be a shelf and no true minimum.", "top_above_the_reactants_eV": {"rev-vdW-DF2": 0.99, "r²SCAN+rVV10": 1.09, "optB88-vdW": 0.99, "RPBE": 1.04, "range": "0.10 eV, 10% of their mean size (0.10 eV without RPBE)"}, "top_above_the_free_molecule_eV": {"rev-vdW-DF2": -0.43, "r²SCAN+rVV10": -0.48, "optB88-vdW": -0.43, "RPBE": 0.36, "range": "0.84 eV, 198% of their mean size (0.05 eV without RPBE)", "signs": "differ, but only by RPBE's"}, "reaction_energy_eV": {"rev-vdW-DF2": -0.37, "r²SCAN+rVV10": -0.38, "optB88-vdW": -0.45, "RPBE": -0.46, "range": "0.09 eV, 22% of their mean size (0.08 eV without RPBE)", "signs": "agree"}, "rates": {"about": "By transition-state theory, at kT/h over the highest in free energy of the top and the two sides, with no tunnelling, diffusion or count of equivalent paths. Where two fragments meet, a constant is per site, and is to be multiplied by both coverages. The adsorbate's atoms vibrate harmonically on a rigid slab, with imaginary modes and those under 50 cm⁻¹ raised to that, which understates the entropy of what is loosely bound.", "°C": [200, 300, 400], "forward": {"rev-vdW-DF2_zero_point_change_to_the_top_eV": -0.23, "rev-vdW-DF2_prefactor_over_the_top_at_300_°C_per_s": "4.6e+12", "log10_rate_constant_per_s": {"rev-vdW-DF2": [4.5, 6.0, 7.1], "r²SCAN+rVV10": [3.4, 5.1, 6.3], "optB88-vdW": [4.5, 6.0, 7.0], "RPBE": [4.0, 5.6, 6.7], "range": [1.1, 0.9, 0.8], "range_without_RPBE": [1.1, 0.9, 0.8]}}, "backward": {"rev-vdW-DF2_zero_point_change_to_the_top_eV": -0.06, "rev-vdW-DF2_prefactor_over_the_top_at_300_°C_per_s": "2.0e+12", "log10_rate_constant_per_s": {"rev-vdW-DF2": [-1.5, 0.9, 2.7], "r²SCAN+rVV10": [-2.7, -0.1, 1.8], "optB88-vdW": [-2.4, 0.2, 2.0], "RPBE": [-3.0, -0.3, 1.6], "range": [1.5, 1.2, 1.1], "range_without_RPBE": [1.2, 1.0, 0.9]}}, "from_the_gas": {"about": "Of an ideal gas that is trapped at every collision, and then either leaves or takes this step, on 15 sites a nm².", "collisions_per_site_and_s_at_10_Pa": [12000.0, 11000.0, 10000.0], "log10_chance_per_collision": {"rev-vdW-DF2": [0.0, -0.1, -0.3], "r²SCAN+rVV10": [0.0, 0.0, -0.1], "optB88-vdW": [0.0, -0.1, -0.2], "RPBE": [-6.8, -6.2, -5.8], "range": [6.8, 6.2, 5.7], "range_without_RPBE": [0.0, 0.1, 0.2]}}}, "in_rev-vdW-DF2": {"apart": {"HN(CH3)2*": "N to 1 Si", "N(CH3)2*": "N to 1 Si", "H*": "H to 1 Si"}, "along_the_path": {"before": {"eV_against_the_top_on_the_structures_mesh": -0.96, "parting_N5–H6_Å": 1.03, "bonded": "N to 1 Si"}, "top": {"eV_against_the_top_on_the_structures_mesh": 0.0, "parting_N5–H6_Å": 1.53, "bonded": "N to 1 Si; H to 1 Si"}, "after": {"eV_against_the_top_on_the_structures_mesh": -0.78, "parting_N5–H6_Å": 3.11, "bonded": "N to 1 Si; H to 1 Si"}}, "at_the_top": {"bonds_to_the_slab_Å": {"N5–Si(s)": [1.84], "H6–Si(s)": [1.72]}, "own_bonds_Å": {"C1–N5": 1.47, "N5–C7": 1.47}, "bader_charge_e": -0.64, "bader_charges_e": {"C1": 0.31, "N5": -1.3, "C7": 0.32}, "work_function_eV": {"clean": 4.58, "with_it": 3.99}, "largest_move_of_a_slab_atom_Å": 0.39, "wavenumbers_cm-1": "1054i 79 90 112 174 194 266 274 371 504 843 904 1028 1033 1076 1135 1147 1218 1383 1410 1422 1432 1437 1452 2902 2906 2962 2970 3000 3019", "structure_Å": "C1 0.00 0.00 2.57; H2 0.74 -0.66 3.05; H3 -0.66 -0.61 1.94; H4 -0.60 0.49 3.35; N5 0.66 1.02 1.74; H6 -0.47 1.64 0.92; C7 1.38 2.00 2.55; H8 1.86 2.74 1.90; H9 2.16 1.52 3.17; H10 0.68 2.52 3.22; Si(s) 1.28 0.58 0.07; Si(s) -1.53 1.53 -0.43"}}, "notes": ["No barrier was sought between the gas and its adsorbed state."], "run_times": ["a search for a fragment's poses with the learned potential PET-MAD (94 atoms): 674 s on 16 vCPUs (AMD EPYC).", "a search for a step's saddles with the learned potential PET-MAD (94 atoms): 1,584 s on 16 vCPUs (AMD EPYC).", "rev-vdW-DF2 search for a saddle and its ends in our DFT code, with the learned potential PET-MAD choosing the steps (94 atoms): 994 s on 16 vCPUs (AMD EPYC).", "rev-vdW-DF2 relaxation of a slab in our DFT code (84 atoms): 23 s on 16 vCPUs (AMD EPYC).", "rev-vdW-DF2 single point on a slab in our DFT code, with a search for lower electronic states, 3 runs (84 to 94 atoms): 16 to 313 s each on 16 vCPUs (AMD EPYC).", "r²SCAN+rVV10 single point on a slab in our DFT code, with a search for lower electronic states, 2 runs (84 to 94 atoms): 92 to 165 s each on 16 vCPUs (AMD EPYC).", "optB88-vdW single point on a slab in our DFT code, with a search for lower electronic states, 2 runs (84 to 94 atoms): 29 to 56 s each on 16 vCPUs (AMD EPYC).", "RPBE single point on a slab in our DFT code, with a search for lower electronic states, 2 runs (84 to 94 atoms): 41 to 45 s each on 16 vCPUs (AMD EPYC).", "searches for saddles and their ends with a learned potential, and not DFT (94 atoms): 37 s on one shared H100.", "rev-vdW-DF2 force constants of an adsorbate by finite differences in our DFT code, 2 runs (94 atoms): 532 to 548 s each on 16 vCPUs (AMD EPYC)."]}